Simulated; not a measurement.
{"defect": "a vacancy of O", "passivant": "2 H", "place": "0.8 Å into the amorphous Al₂SiO₅ from interface 1, the Ga face, (0001), of GaN under Al₂SiO₅", "stack": "Al₂SiO₅ on GaN(0001)", "series": ["the passivants of one O vacancy (at O160, a vacancy of O) in a stack of Al₂SiO₅ on GaN(0001), by the passivant"], "model": "The clean cell has 275 atoms and is 11.5 × 11.5 Å in the plane. It repeats 13 Å of GaN and 11 Å of amorphous Al₂SiO₅, with no vacuum. The cell is a periodic stack of 13 Å of GaN(0001), at its own r²SCAN lattice in the plane, and 11 Å of amorphous Al₂SiO₅, of about 2.8 g/cm³. The channel's two faces have 14 Ga–O, 7 N–Al, 5 N–Si, 3 N–H and 1 Ga–H bonds. The film has just enough oxygen to close every shell. The learned potentials NEP89 and PET-MAD melted the film and cooled it over about 110 ps, with restraints that kept the faces' chosen bonds, the layers and a small dipole, and kept it from crystallising. It was chosen from several such quenches for a clean gap and a weak field in the channel, in r²SCAN. r²SCAN made and undid 12 defects in it, to let it settle, and relaxed its atoms and its period. A real interface has many local structures, and this is only one model.", "method": "Plane-wave PAW DFT in our DFT code, with waves that fade out about a cutoff of 510 eV and end at 561, the one k-point (¼, ¼, ¼) and 0.01 eV of Gaussian smearing. The meta-GGA r²SCAN and the screened hybrid HSE06 each relaxed all the atoms, at a fixed lattice. The learned potential PET-MAD, which knows no charge, relaxed 56 starts of the bare defect and 56 with the passivant, and proposed their forms. Rough neutral single points, and then the relaxed states' orbitals, suggested which charges could be stable with the Fermi level between about -0.8 and 4.8 eV on HSE06's scale below. No charge past ±4 was tried, nor past ±2 in a cell that differs from the clean one only by an O atom or an added H. r²SCAN relaxed the likeliest forms, and any that were built by rule, with the charge +2, +1 or 0 when bare and +4, +3, +2 or 0 with the passivant. In each charge that the bare defect or the passivated one held, it also relaxed any new form among the lowest two that another learned potential found from those forms and 32 or more distortions. For the bare and the passivated defect that search had two rounds, whose starts and forms are counted together, repeats included. The second had more and other distortions, and handed up to twice as many forms to r²SCAN. In the end, in the model of the images, one Gaussian and its dipole were replaced, unless that gave a lower energy, by three Gaussian charges of either sign, at the defect's centre and 4 Å above and below it, which add up to its own and are fitted to the far atoms' potential. The forms were then ranked again. HSE06 relaxed the lowest of them, and further starts. Each charge's lowest state was then solved again with a free spin and a search for lower electronic states. A charge counts only if it stays at the defect, and its periodic images are removed by this study's own solution of Komsa and Pasquarello's model for layered dielectrics. The single points are only of the charges that HSE06 holds. So small a cell can't show a shallow level. A layer's band edges are calculated apart, in the same functional on a k-mesh, and lined up by the potential at its inner atoms. They are the bulk material's, and lack a thin layer's confinement, though a monolayer's are those of the lone sheet. A crystal's have r²SCAN's shift from spin–orbit coupling, which nothing else has, and a glass's lie in the tails of its bands. No energy has vibrations or temperature.", "known_errors": "Against 10 measured activation energies of H₂'s reaction with dangling bonds and of the H's loss, with zero-point terms, HSE06 was 0.35 eV off on average (16% of their size). That missed our marks, but beat predicting no change between like cases. The others' mean misses were: HISS 0.36 eV (17%), r²SCAN 0.39 eV (18%). At the Si and Ge of a channel, its barriers counted from H₂ in the gas were on average 0.33 eV too low (21%), and its energies to free an H atom 0.48 eV too high (18%). Some of the measured barriers count from H₂ dissolved in the oxide, which could move that first error by 0.1 eV (6%) either way. Those are all in Si, SiGe, SiC or SiO₂, and no other material's, passivant's or step's energy was checked. r²SCAN's anharmonic X–H stretches were on average 2.6% from 12 measured ones, some of them on free surfaces. That failed our check, as it did no better between like cases than predicting no change. Against 10 measured levels of dangling bonds at Si and SiC under SiO₂, HSE06 was 0.58 eV off on average (28% of the gap). That failed our check, as it did no better between like cases than predicting no change. On Si its +1/0 levels were on average 0.31 eV too low (28%), and its 0/−1 levels 0.13 eV too high (12%). On SiC those of a C adatom over a second-layer C, which may not be the measured centre, were 2.01 eV too high (62%). On the hollow site, which was tried afterwards, its +1/0 level was 0.43 eV too low (13%), and its 0/−1 level 0.92 eV too high (28%). Against 46 measured levels of main-group defects in bulk crystals, placed in the middle of such stacks' channels, HSE06 gave a value for 43, and was 0.13 eV off on average (7% of the gap). That missed our marks, but beat predicting no change between like cases. Against 24 measured levels of transition metals placed likewise, HSE06 was 0.18 eV off on average (13% of the gap). That passed our check. Against 9 measured levels in insulators, which are less surely assigned, HSE06 gave a value for 7, and was 0.54 eV off on average (8% of the insulator's calculated gap), mostly too low. That missed our marks, but beat predicting no change between like cases. Against 36 measured valence offsets at insulators, HSE06 was 0.73 eV off on average (36% of their size), mostly too low. That missed our marks, but beat predicting no change between like cases. HSE06's isotropic hyperfine couplings were a median of 22% from 9 measured ones. That missed our marks, but beat predicting no change between like cases. A 4×4 k-mesh moved r²SCAN's formation energies of seven defects by up to 0.03 eV (about 1%) in a stack on Si that is 12 Å wide, and a Si vacancy's by 0.18 eV (about 5%) in one of 11 Å. The search for forms had one round unless the method says two, and it can miss a lower one, above all in a glass. After one round, a harder search put some charge over 0.1 eV lower in r²SCAN in 18 of 70 random defects, by 0.55 eV on average (19% of those formation energies) and up to 1.3. After two, a third round did so in 8 of 50 others, by 0.47 eV on average (23% of those formation energies) and up to 1.0. A state with fewer than two unpaired electrons had our DFT code's light search for lower electronic states, and its standard one lowered none of 180 such states. In 139 defects, VASP's r²SCAN levels on the same structures differed by 0.02 eV on average (0.8% of the first layer's HSE06 gap). In 73 cases drawn at random, a wider search from another seed found a passivated form over 0.1 eV lower in r²SCAN for 21, by up to 3.44 eV (74% of its binding energy). In 69 cases, VASP's r²SCAN binding energy on the same structures differed by 0.03 eV on average (0.5%).", "notes": ["In HSE06's charge +4 the passivant has left the vacancy's neighbours, and bonds only to O197 and O225. That charge's energies and levels are those of the open vacancy with the passivant beside it.", "In HSE06's charge +3 the passivant has left the vacancy's neighbours, and bonds only to O197 and O225. That charge's energies and levels are those of the open vacancy with the passivant beside it.", "The lone interstitial: In HSE06's charge +1 it brings the new bonds O196–Al243, Al206–O249, Al208–O227, Al208–O264, O216–H276 and O251–Al253.", "Bare: No vacancy was annealed. An ionic glass can close up around an ionised one, so charge +2 may reach lower forms, which would raise its levels. In two bulk cells of amorphous IGZO, anneals gained 0.5 to 0.9 eV, though much of that may have been the glass's own ageing.", "Bare: The defect may have further levels in its own layer's wider gap, since a charge whose orbital lies in the bands of GaN can't be kept on it here.", "With the passivant: The defect may have further levels in its own layer's wider gap, since a charge whose orbital lies in the bands of GaN can't be kept on it here.", "With the passivant: In charge +4 it lies 2.7 Å into the amorphous Al₂SiO₅ from interface 1, the Ga face, (0001), of GaN under Al₂SiO₅.", "With the passivant: In charge +3 it lies 2.7 Å into the amorphous Al₂SiO₅ from interface 1, the Ga face, (0001), of GaN under Al₂SiO₅.", "The interstitial H that some binding energies count from isn't at the named place in every charge. In HSE06 its charge +1 lies 5.0 Å into the amorphous Al₂SiO₅."], "conventions": "Edges, levels and orbitals count from each functional's own valence edge of GaN, where that layer comes nearest to the bare defect, though a lone interstitial inside that layer counts from the edge at its own place. A built-in field makes that edge vary with depth, which moves any energy that changes the charge. A binding energy is what it takes to remove the passivant, and a reaction energy is negative where passivation gives energy off. An energy at an edge or at mid-gap has the Fermi level there in GaN, and each defect in its lowest held charge. Atoms keep their numbers in the clean stack, added ones follow those, and z runs across the layers. Each near atom is at its periodic image nearest the defect, so a bond may cross the cell's edge. An IAO charge is an atom's charge in our DFT code's intrinsic atomic orbitals.", "band_edges_eV": {"HSE06": {"GaN": {"valence": 0.0, "conduction": 3.21}, "amorphous Al₂SiO₅": {"valence": -0.8, "conduction": 4.92}}, "HISS": {"GaN": {"valence": 0.0, "conduction": 4.06}, "amorphous Al₂SiO₅": {"valence": -1.04, "conduction": 5.72}}, "TASK": {"GaN": {"valence": 0.0, "conduction": 3.11}, "amorphous Al₂SiO₅": {"valence": -0.63, "conduction": 5.88}}, "r²SCAN": {"GaN": {"valence": 0.0, "conduction": 2.36}, "amorphous Al₂SiO₅": {"valence": -0.52, "conduction": 4.1}}, "G₀W₀ from HSE06, in the bulk crystal, on HSE06's scale, with no like correction to the defect's levels": {"known_error": "G₀W₀'s edges aren't shown to be better than the hybrids'. It has no vertex terms or vibrations, its gap of Si is 1.41 eV, or 26% over the 1.12 measured at room temperature, and a start from r²SCAN made seven crystals' gaps 6 to 15% narrower.", "GaN": {"valence": -0.8, "conduction": 3.11}}}, "binding_energy_eV": {"against 2 free H atoms": {"with both in charge +2": {"HSE06": 5.83, "HISS": 5.99, "r²SCAN": 6.02}, "at the valence edge": {"HSE06": 7.86, "HISS": 8.78, "r²SCAN": 6.69}, "at mid-gap": {"HSE06": 5.83, "HISS": 5.99, "r²SCAN": 6.02}, "at the conduction edge": {"HSE06": 4.63, "HISS": 4.1, "r²SCAN": 5.29}}, "against 2 separate atoms of interstitial H, as found at one place 2.8 Å into the amorphous Al₂SiO₅": {"at the valence edge, where HSE06 gives that the charge +1": {"HSE06": -3.19, "r²SCAN": -3.03}, "at mid-gap, where HSE06 gives that the charge +1": {"HSE06": -2.01, "r²SCAN": -1.33}, "at the conduction edge, where HSE06 gives that the charge +1": {"HSE06": 0.0, "r²SCAN": 0.3}}}, "reaction_energy_at_mid-gap_eV": {"exchanging atoms with H₂ molecules": {"HSE06": -1.3, "HISS": -1.46, "r²SCAN": -1.36}}, "effect on the gap of GaN": {"bare, it has a deep level in the gap; with the passivant, it has a deep level in the gap, but in charge +4 the passivant has left the vacancy": ["HSE06", "HISS", "TASK", "r²SCAN"]}, "lowest_held_charges_as_the_Fermi_level_rises_through_that_gap": {"bare": {"HSE06": ["+2", "+1", "0"], "HISS": ["+2", "+1", "0"], "TASK": ["+2", "+1", "0"], "r²SCAN": ["+2", "+1", "0"]}, "passivated": {"HSE06": ["+4", "+2"], "HISS": ["+4", "+2"], "TASK": ["+4", "+2"], "r²SCAN": ["+4", "+2"]}}, "charge_transition_levels_eV": {"bare": {"+2/+1": {"HSE06": 2.48, "HISS": 2.94, "TASK": 1.88, "r²SCAN": 1.79}, "+1/0": {"HSE06": 2.74, "HISS": 3.29, "TASK": 2.23, "r²SCAN": 2.2}}, "passivated": {"+4/+3, which are never the lowest together in HSE06": {"HSE06": 1.85, "HISS": 2.32, "TASK": 1.26, "r²SCAN": 1.16}, "+4/+2": {"HSE06": 1.01, "HISS": 1.4, "TASK": 0.09, "r²SCAN": 0.33}, "+3/+2, which are never the lowest together in HSE06": {"HSE06": 0.18, "HISS": 0.48, "TASK": -1.09, "r²SCAN": -0.5}}}, "agreement_of_the_functionals": {"spread_of_the_binding_energy_at_mid-gap": "0.19 eV, or 3% of HSE06's binding energy", "all_give_the_reaction_with_the_elements_one_sign": true}, "bare_at_mid-gap_in_HSE06": [{"charge": "+2", "net_spin_moment_mu_B": 0, "atoms": [{"atom": "Al192", "bonds_angstrom": {"O197": 1.702, "O155": 1.774, "O159": 1.798, "O214": 1.86}, "bond_angles_degrees": [100.7, 108.7, 109.0, 110.1, 112.7, 114.8], "iao_charge": 1.36, "iao_charge_in_the_clean_stack": 1.37}, {"atom": "Ga145", "bonds_angstrom": {"N131": 1.87, "N130": 1.873, "N127": 1.875}, "bond_angles_degrees": [117.2, 118.5, 119.5], "iao_charge": 0.96, "iao_charge_in_the_clean_stack": 0.92}, {"atom": "Al212", "bonds_angstrom": {"O247": 1.671, "O249": 1.77, "O164": 1.821, "O161": 1.834}, "bond_angles_degrees": [94.9, 102.3, 107.6, 110.7, 111.3, 129.0], "iao_charge": 1.36, "iao_charge_in_the_clean_stack": 1.32}, {"atom": "O247", "bonds_angstrom": {"Al170": 1.662, "Al212": 1.671}, "bond_angles_degrees": [147.5], "iao_charge": -0.96, "iao_charge_in_the_clean_stack": -0.92}, {"atom": "Al265", "bonds_angstrom": {"O244": 1.724, "O201": 1.729, "O161": 1.823, "O157": 1.879}, "bond_angles_degrees": [95.0, 103.5, 107.5, 113.4, 116.3, 120.2], "iao_charge": 1.38, "iao_charge_in_the_clean_stack": 1.38}], "distances_across_the_defect_angstrom": {"Ga145–Al212": 4.04, "Al192–Ga145": 4.21, "Al192–Al212": 5.13}, "new_bonds_angstrom": {"O157–Al265": 1.88, "Al192–O214": 1.86}, "broken_bonds_angstrom": {"O247–Al265": 3.34}, "largest_move_of_a_host_atom_angstrom": {"within 5 Å": 1.19, "beyond": 0.58}, "localised_orbitals": [{"eV": 3.86, "spin": "both", "filling": 0.0, "share_on_the_near_atoms": 0.47, "largest_shares": {"Ga145": 0.24, "N127": 0.05, "N130": 0.04, "N131": 0.04}}], "included_correction_for_periodic_images_eV": 0.45}], "passivated_in_HSE06": [{"charge": "+4", "net_spin_moment_mu_B": 0, "atoms": [{"atom": "H276", "bonds_angstrom": {"O197": 1.0}, "iao_charge": 0.4}, {"atom": "H277", "bonds_angstrom": {"O225": 0.982}, "iao_charge": 0.42}, {"atom": "Al192", "bonds_angstrom": {"O155": 1.765, "O159": 1.788, "O197": 1.821, "O214": 1.83}, "bond_angles_degrees": [99.0, 108.5, 108.8, 111.0, 111.6, 116.9], "iao_charge": 1.38, "iao_charge_in_the_clean_stack": 1.37}, {"atom": "Ga145", "bonds_angstrom": {"N131": 1.868, "N130": 1.871, "N127": 1.873}, "bond_angles_degrees": [117.8, 118.8, 119.6], "iao_charge": 0.95, "iao_charge_in_the_clean_stack": 0.92}, {"atom": "Al212", "bonds_angstrom": {"O247": 1.668, "O164": 1.791, "O161": 1.814, "O249": 1.834}, "bond_angles_degrees": [96.9, 99.4, 110.2, 111.0, 113.6, 124.3], "iao_charge": 1.35, "iao_charge_in_the_clean_stack": 1.32}, {"atom": "O247", "bonds_angstrom": {"Al170": 1.668, "Al212": 1.668}, "bond_angles_degrees": [144.1], "iao_charge": -0.96, "iao_charge_in_the_clean_stack": -0.92}, {"atom": "Al265", "bonds_angstrom": {"O244": 1.728, "O201": 1.77, "O161": 1.817, "O157": 1.861}, "bond_angles_degrees": [94.7, 103.5, 107.4, 114.0, 116.2, 120.0], "iao_charge": 1.38, "iao_charge_in_the_clean_stack": 1.38}, {"atom": "O274", "bonds_angstrom": {"Al208": 1.728, "Al230": 1.766, "Si199": 1.886}, "bond_angles_degrees": [95.0, 98.6, 148.7], "iao_charge": -0.9, "iao_charge_in_the_clean_stack": -0.9}], "distances_across_the_defect_angstrom": {"Ga145–Al212": 4.0, "Al192–Ga145": 4.28, "Al192–Al212": 5.12}, "new_bonds_angstrom": {"O157–Al265": 1.86, "Al192–O214": 1.83, "O197–H276": 1.0, "Si199–O274": 1.89, "O225–H277": 0.98}, "broken_bonds_angstrom": {"O247–Al265": 3.4, "O274–Si275": 3.13}, "largest_move_of_a_host_atom_angstrom": {"within 5 Å": 1.22, "beyond": 0.52}, "included_correction_for_periodic_images_eV": 2.34}, {"charge": "+3", "net_spin_moment_mu_B": 1, "atoms": [{"atom": "H276", "bonds_angstrom": {"O197": 1.006}, "iao_charge": 0.4}, {"atom": "H277", "bonds_angstrom": {"O225": 0.982}, "iao_charge": 0.42}, {"atom": "Al192", "bonds_angstrom": {"O155": 1.762, "O159": 1.78, "O197": 1.82, "O214": 1.842}, "bond_angles_degrees": [98.4, 109.1, 109.8, 110.6, 113.5, 114.5], "iao_charge": 1.38, "iao_charge_in_the_clean_stack": 1.37}, {"atom": "Ga145", "bonds_angstrom": {"N131": 1.974, "N130": 1.976, "N127": 1.98}, "bond_angles_degrees": [106.6, 107.8, 108.2], "iao_charge": 0.59, "iao_charge_in_the_clean_stack": 0.92}, {"atom": "Al212", "bonds_angstrom": {"O247": 1.68, "O164": 1.793, "O161": 1.818, "O249": 1.84}, "bond_angles_degrees": [97.3, 98.2, 106.6, 107.9, 116.0, 128.3], "iao_charge": 1.33, "iao_charge_in_the_clean_stack": 1.32}, {"atom": "O247", "bonds_angstrom": {"Al170": 1.667, "Al212": 1.68}, "bond_angles_degrees": [143.7], "iao_charge": -0.96, "iao_charge_in_the_clean_stack": -0.92}, {"atom": "Al265", "bonds_angstrom": {"O244": 1.733, "O201": 1.775, "O161": 1.802, "O157": 1.864}, "bond_angles_degrees": [95.4, 103.1, 108.2, 114.5, 115.8, 118.7], "iao_charge": 1.38, "iao_charge_in_the_clean_stack": 1.38}, {"atom": "O274", "bonds_angstrom": {"Al208": 1.726, "Al230": 1.762, "Si199": 1.9}, "bond_angles_degrees": [94.8, 98.4, 149.3], "iao_charge": -0.9, "iao_charge_in_the_clean_stack": -0.9}], "distances_across_the_defect_angstrom": {"Ga145–Al212": 3.54, "Al192–Ga145": 3.88, "Al192–Al212": 5.05}, "new_bonds_angstrom": {"O157–Al265": 1.86, "Al192–O214": 1.84, "O197–H276": 1.01, "Si199–O274": 1.9, "O225–H277": 0.98}, "broken_bonds_angstrom": {"O247–Al265": 3.36, "O274–Si275": 3.12}, "largest_move_of_a_host_atom_angstrom": {"within 5 Å": 1.2, "beyond": 0.48}, "hirshfeld_spins": {"Ga145": 0.49}, "hyperfine_couplings_MHz": [{"atom": "Ga145", "isotope": "Ga-69", "isotropic": 2558.1, "principal_values": [2456.8, 2457.2, 2760.5]}, {"atom": "N127", "isotope": "N-14", "isotropic": 30.1, "principal_values": [26.6, 26.7, 36.9]}, {"atom": "N130", "isotope": "N-14", "isotropic": 26.5, "principal_values": [23.4, 23.5, 32.7]}, {"atom": "N131", "isotope": "N-14", "isotropic": 25.6, "principal_values": [22.2, 22.3, 32.2]}], "localised_orbitals": [{"eV": 1.02, "spin": "up", "filling": 1.0, "share_on_the_near_atoms": 0.7, "largest_shares": {"Ga145": 0.47, "N127": 0.08, "N131": 0.08, "N130": 0.07}}, {"eV": 2.95, "spin": "down", "filling": 0.0, "share_on_the_near_atoms": 0.48, "largest_shares": {"Ga145": 0.29, "N127": 0.05, "N130": 0.05, "N131": 0.05}}], "included_correction_for_periodic_images_eV": 1.33}, {"charge": "+2", "net_spin_moment_mu_B": 0, "atoms": [{"atom": "H276", "bonds_angstrom": {"O157": 0.966}, "iao_charge": 0.42}, {"atom": "H277", "bonds_angstrom": {"Ga145": 1.567}, "iao_charge": -0.13}, {"atom": "Al192", "bonds_angstrom": {"O197": 1.696, "O155": 1.767, "O159": 1.782, "O214": 1.858}, "bond_angles_degrees": [101.3, 105.4, 110.0, 112.1, 112.3, 114.6], "iao_charge": 1.37, "iao_charge_in_the_clean_stack": 1.37}, {"atom": "Ga145", "bonds_angstrom": {"H277": 1.567, "N131": 1.95, "N127": 1.968, "N130": 1.972}, "bond_angles_degrees": [107.0, 107.3, 108.2, 108.3, 112.2, 113.7], "iao_charge": 0.69, "iao_charge_in_the_clean_stack": 0.92}, {"atom": "Al212", "bonds_angstrom": {"O161": 1.702, "O249": 1.768, "O164": 1.796, "O247": 1.822}, "bond_angles_degrees": [92.8, 96.3, 97.3, 113.6, 115.8, 138.0], "iao_charge": 1.32, "iao_charge_in_the_clean_stack": 1.32}, {"atom": "O161", "bonds_angstrom": {"Al212": 1.702, "Ga146": 1.793}, "bond_angles_degrees": [131.1], "iao_charge": -0.89, "iao_charge_in_the_clean_stack": -0.86}, {"atom": "Al265", "bonds_angstrom": {"O201": 1.739, "O244": 1.74, "O247": 1.797, "O245": 1.832}, "bond_angles_degrees": [97.9, 106.5, 107.4, 109.7, 116.3, 118.2], "iao_charge": 1.38, "iao_charge_in_the_clean_stack": 1.38}], "distances_across_the_defect_angstrom": {"Ga145–Al212": 3.38, "Al192–Ga145": 3.86, "Al192–Al212": 4.87}, "new_bonds_angstrom": {"Ga145–H277": 1.57, "O157–H276": 0.97, "Al192–O214": 1.86, "O245–Al265": 1.83}, "broken_bonds_angstrom": {"O161–Al265": 2.95}, "largest_move_of_a_host_atom_angstrom": {"within 5 Å": 1.26, "beyond": 0.29}, "included_correction_for_periodic_images_eV": 0.49, "near_atoms_angstrom": {"O161": [0.39, 1.33, -0.19], "H277": [1.16, -1.3, -0.28], "Al212": [1.73, 0.81, 0.73], "O201": [-0.97, 0.64, 2.08], "Ga145": [1.09, -1.28, -1.85], "Ga146": [0.24, 1.7, -1.94], "Si255": [-2.19, -0.25, 1.6], "O249": [2.1, -0.43, 1.93], "N131": [1.55, 0.44, -2.63], "N127": [-0.69, -1.8, -2.51], "Al265": [-0.03, 1.98, 2.65], "O247": [1.63, 2.13, 1.99], "H276": [-2.2, 2.51, 0.46], "O164": [3.3, 0.77, -0.14], "O197": [0.51, -2.63, 2.12], "O155": [-1.23, -3.39, -0.04], "O157": [-2.99, 2.19, 0.02], "Al192": [0.19, -3.8, 0.93], "O185": [-3.55, 0.52, 2.18], "Ga142": [-2.88, 2.49, -1.95], "O244": [-0.58, 3.59, 2.28], "N130": [2.4, -2.59, -2.51], "O159": [1.64, -4.22, -0.01], "O162": [-0.67, 4.55, -0.17], "O245": [0.15, 1.8, 4.47], "Al235": [-4.45, 1.61, 0.94], "O214": [-0.17, -5.29, 1.98]}}], "hydrogen's_vibrations_in_r²SCAN": {"charge": "+2", "stretches_with_only_that_bond's_atoms_moving_per_cm": [{"bond": "O157–H276", "length_angstrom": 0.969, "with_H": {"harmonic": 3693, "anharmonic_fundamental": 3512}, "with_D": {"harmonic": 2689, "anharmonic_fundamental": 2592}}, {"bond": "Ga145–H277", "length_angstrom": 1.559, "with_H": {"harmonic": 1949, "anharmonic_fundamental": 1899}, "with_D": {"harmonic": 1388, "anharmonic_fundamental": 1363}}], "harmonic_modes_of_its_H_with_all_other_atoms_held_per_cm": [323, 626, 723, 984, 1940, 3586], "their_zero_point_energy_eV": {"H": 0.507, "D": 0.359}}, "higher_forms_with_the_passivant": {"charge +4": {"r²SCAN": [{"eV_higher": 0.13, "net_spin_moment_mu_B": 0, "new_bonds_angstrom": {"O157–Al265": 1.85, "Al192–O214": 1.85, "O225–H277": 0.99, "O249–H276": 1.04}, "broken_bonds_angstrom": {"O247–Al265": 3.42, "O274–Si275": 2.71}}, {"eV_higher": 1.34, "net_spin_moment_mu_B": 0, "new_bonds_angstrom": {"O157–Al265": 1.84, "O162–Al192": 2.03, "Al174–O251": 2.25, "Al192–O214": 1.86, "O197–H277": 0.97, "O249–H276": 0.98}, "broken_bonds_angstrom": {"Al184–O251": 2.66, "O247–Al265": 3.42}}, {"eV_higher": 1.82, "net_spin_moment_mu_B": 0, "new_bonds_angstrom": {"O157–Al265": 1.82, "O161–H277": 0.98, "O162–Al265": 2.01, "Al192–O214": 1.84, "O201–H276": 0.99}, "broken_bonds_angstrom": {"Al184–O251": 2.52, "O247–Al265": 3.24}}, {"eV_higher": 3.13, "net_spin_moment_mu_B": 0, "new_bonds_angstrom": {"O157–Al265": 1.79, "O161–H276": 1.03, "O162–Al265": 1.97, "O164–H277": 0.97, "Al172–O198": 2.19, "Al192–O214": 1.85}, "broken_bonds_angstrom": {"O161–Al265": 2.75, "O247–Al265": 4.42}}]}, "charge +3": {"HSE06": [{"eV_higher": 0.09, "net_spin_moment_mu_B": 1, "new_bonds_angstrom": {"O157–Al265": 1.85, "Al192–O214": 1.87, "O225–H277": 0.98, "O249–H276": 1.03}, "broken_bonds_angstrom": {"O247–Al265": 3.37, "O274–Si275": 2.71}}], "r²SCAN": [{"eV_higher": 0.06, "net_spin_moment_mu_B": 1, "new_bonds_angstrom": {"O157–Al265": 1.86, "Al192–O214": 1.87, "O225–H277": 0.99, "O249–H276": 1.04}, "broken_bonds_angstrom": {"O247–Al265": 3.37, "O274–Si275": 2.7}}, {"eV_higher": 0.5, "net_spin_moment_mu_B": 1, "new_bonds_angstrom": {"O157–Al265": 1.83, "Al192–O214": 1.84, "O197–H276": 1.02, "O201–H277": 1.04}, "broken_bonds_angstrom": {"O247–Al265": 3.26, "O274–Si275": 2.78}}, {"eV_higher": 1.19, "net_spin_moment_mu_B": 1, "new_bonds_angstrom": {"O157–Al265": 1.84, "O162–Al192": 2.04, "Al174–O251": 2.27, "Al192–O214": 1.86, "O197–H277": 0.97, "O249–H276": 0.97}, "broken_bonds_angstrom": {"Al184–O251": 2.64, "O247–Al265": 3.37}}, {"eV_higher": 1.55, "net_spin_moment_mu_B": 1, "new_bonds_angstrom": {"O157–Al265": 1.82, "O161–H277": 0.98, "O162–Al265": 2.02, "Al192–O214": 1.86, "O201–H276": 0.99}, "broken_bonds_angstrom": {"Al184–O251": 2.47, "O247–Al265": 3.23}}, {"eV_higher": 2.66, "net_spin_moment_mu_B": 1, "new_bonds_angstrom": {"O157–Al265": 1.83, "O161–H276": 0.98, "O162–Al265": 2.26, "O164–H277": 0.98, "Al192–O214": 1.85}, "broken_bonds_angstrom": {"O247–Al265": 3.39}}]}, "charge +2": {"r²SCAN": [{"eV_higher": 0.06, "net_spin_moment_mu_B": 0, "new_bonds_angstrom": {"Ga145–H277": 1.58, "O161–H276": 0.97, "Al192–O214": 1.85, "O245–Al265": 1.81}, "broken_bonds_angstrom": {"O161–Al265": 3.09}}, {"eV_higher": 0.65, "net_spin_moment_mu_B": 0, "new_bonds_angstrom": {"Ga145–H277": 1.6, "Al192–O214": 1.84, "O197–H276": 1.04}, "broken_bonds_angstrom": {"Al184–O251": 2.47}}, {"eV_higher": 2.16, "net_spin_moment_mu_B": 0, "new_bonds_angstrom": {"O157–Al265": 1.87, "Al192–O214": 1.86, "O197–H276": 1.04, "Si199–O274": 1.94, "O225–H277": 0.99}, "broken_bonds_angstrom": {"O247–Al265": 3.23, "O274–Si275": 3.1}}, {"eV_higher": 2.34, "net_spin_moment_mu_B": 0, "new_bonds_angstrom": {"Ga145–Al212": 2.66, "O161–H277": 1.04, "Al192–O214": 1.86, "O225–H276": 0.99}, "broken_bonds_angstrom": {"O161–Al212": 2.97, "O274–Si275": 2.56}}, {"eV_higher": 2.48, "net_spin_moment_mu_B": 0, "new_bonds_angstrom": {"Ga145–Al212": 2.74, "O161–H276": 0.98, "O164–H277": 0.98, "Al192–O214": 1.85, "O201–Al212": 2.05, "O245–Al265": 1.8}, "broken_bonds_angstrom": {"O161–Al265": 2.99, "O164–Al212": 2.65}}, {"eV_higher": 3.28, "net_spin_moment_mu_B": 0, "new_bonds_angstrom": {"Ga145–Al212": 2.68, "O162–Al192": 2.05, "Al192–O214": 1.87, "O197–H277": 0.98, "O249–H276": 0.97}, "broken_bonds_angstrom": {"Al184–O251": 2.6, "Al246–O260": 2.55}}]}}, "charges_tried_and_not_held_with_the_passivant": {"r²SCAN": {"0": "an electron lay in the stack's own empty states, wholly or in part"}}, "run_times": ["r²SCAN relaxation in our DFT code, 74 runs (274 to 276 atoms): 104 to 1,012 s each on 16 vCPUs (AMD EPYC, AMD EPYC 9755, AMD EPYC 9R45, Intel Xeon, Intel Xeon 6975P-C, Intel Xeon Platinum 8259CL, Intel Xeon Platinum 8488C).", "search of the defect's forms with the learned potential PET-MAD, 6 runs (274 to 276 atoms): 197 to 760 s each on 16 vCPUs (AMD EPYC, Intel Xeon).", "r²SCAN single point with a search for lower states in our DFT code, 8 runs (274 to 276 atoms): 134 to 386 s each on 16 vCPUs (AMD EPYC, AMD EPYC 9755, AMD EPYC 9R45, Intel Xeon).", "r²SCAN rough single points on the proposed forms in our DFT code, 17 runs (274 to 276 atoms): 54 to 270 s each on 16 vCPUs (AMD EPYC, AMD EPYC 9755, AMD EPYC 9R45, Intel Xeon, Intel Xeon 6975P-C).", "relaxations with a learned potential, and not DFT, 16 runs (274 to 276 atoms): 7 to 21 s each on one shared H100.", "HSE06 relaxation in our DFT code, 7 runs (274 to 276 atoms): 345 to 985 s each on 16 vCPUs (AMD EPYC, AMD EPYC 9755, Intel Xeon).", "HSE06 single point with a search for lower states in our DFT code (275 atoms): 43 s on one H200.", "HSE06 relaxation in our DFT code, 2 runs (274 to 276 atoms): 668 to 3,372 s each on 32 vCPUs (AMD EPYC, Intel Xeon).", "HSE06 single point with a search for lower states in our DFT code, 3 runs (274 atoms): 639 to 1,022 s each on 32 vCPUs (AMD EPYC).", "r²SCAN relaxation in our DFT code, 3 runs (275 to 276 atoms): 15 to 16 s each on one H100.", "r²SCAN single point with a search for lower states in our DFT code, 2 runs (276 atoms): 13 to 15 s each on one H100.", "HSE06 relaxation in our DFT code, 4 runs (276 atoms): 17 to 30 s each on one H100.", "HSE06 single point with a search for lower states in our DFT code, 6 runs (276 atoms): 38 to 44 s each on one H100.", "HISS single point with a search for lower states in our DFT code, 3 runs (274 atoms): 932 to 1,502 s each on 32 vCPUs (AMD EPYC, Intel Xeon).", "HISS single point with a search for lower states in our DFT code, 4 runs (275 to 276 atoms): 54 to 75 s each on one H100.", "TASK single point with a search for lower states in our DFT code, 4 runs (274 to 275 atoms): 131 to 632 s each on 16 vCPUs (AMD EPYC, Intel Xeon).", "TASK single point with a search for lower states in our DFT code, 3 runs (276 atoms): 13 to 16 s each on one H100.", "r²SCAN displacements of hydrogen in our DFT code (276 atoms): 1,231 s on 16 vCPUs (Intel Xeon)."]}